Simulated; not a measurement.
{"formula": "Na4BaCl6", "space_group": "Cmcm", "property": "relaxed structure and formation energy", "method": {"name": "r²SCAN+rVV10", "program": "dft"}, "notes": ["A learned potential took the relaxation's first steps, and DFT finished it. No distortion of lower symmetry was looked for, except any that an order of spins or orbitals brings, so the crystal may be unstable against one.", "The hull is built from a list of measured and predicted phases of these elements, in the same method. Most of those were relaxed by a learned potential and then loosely by DFT, which in a few left the potential's cell as it was.", "A label such as Na1 counts that element's sites, in the structure's order.", "The formation energy is relative to bcc Na, bcc Ba and Cl₂ molecules.", "Our list of phases has no other structure of this formula, so none was compared.", "The gap of a halide in r²SCAN+rVV10 is typically 25 to 35% too narrow, by our tests."], "structure": {"cell": {"a": 4.11, "b": 12.908, "c": 19.952}, "sites": [["Na", "8f", 0, 0.0937, 0.1232], ["Na", "8f", 0, 0.3612, 0.0385], ["Ba", "4c", 0, 0.8391, 0.25], ["Cl", "4a", 0, 0, 0], ["Cl", "4c", 0, 0.166, 0.25], ["Cl", "8f", 0, 0.2685, 0.5881], ["Cl", "8f", 0, 0.4541, 0.1598]], "relaxed_in": "r²SCAN+rVV10", "before_relaxation": {"source": "a calculated one from the Alexandria database", "space_group": "Cmcm", "cell": {"a": 4.192, "b": 13.3, "c": 20.319}, "sites": [["Na", "8f", 0, 0.0952, 0.1234], ["Na", "8f", 0, 0.361, 0.0391], ["Ba", "4c", 0, 0.8395, 0.25], ["Cl", "4a", 0, 0, 0], ["Cl", "4c", 0, 0.1721, 0.25], ["Cl", "8f", 0, 0.2696, 0.587], ["Cl", "8f", 0, 0.4528, 0.1608]]}}, "values": {"formation_energy_eV_per_atom": -2.36, "energy_above_hull_meV_per_atom": 28, "cohesive_energy_eV_per_atom": 3.69, "band_gap_eV": 5.48, "gap_is_direct": false, "least_direct_gap_eV": 5.58, "density_g_per_cm3": 2.77, "volume_Å3_per_atom": 24.06, "magnetic_order": "none", "dimensions_of_bonding": 3, "is_polar": false, "nearest_neighbours_Å": {"Na–Cl": 2.7, "Ba–Cl": 3.04}, "neighbours": {"Na1 and Na2": "6 Cl at 2.70 to 2.83 Å [NaCl₆ octahedron, angles 86 to 94°]", "Ba": "8 Cl (2 at 3.04, 4 at 3.11 and 2 at 3.52 Å)", "Cl1": "6 Na (2 at 2.74 and 4 at 2.83 Å)", "Cl2": "2 Na at 2.70 Å (139° apart) and 2 Ba at 3.04 Å", "Cl3": "5 Na (1 at 2.80, 2 at 2.81 and 2 at 2.83 Å) and 1 Ba at 3.52 Å", "Cl4": "3 Na (1 at 2.70 and 2 at 2.83 Å) and 2 Ba at 3.11 Å"}, "shortest_distances_of_other_pairs_Å": {"Na–Na": 3.85}, "lowest_mixture_of_other_formulas": [{"formula": "NaCl", "space_group": "Fm-3m", "share_of_atoms": 0.727, "formation_energy_eV_per_atom": -2.147, "structure_is_from": "the Materials Project"}, {"formula": "BaCl2", "space_group": "Pnma", "share_of_atoms": 0.273, "formation_energy_eV_per_atom": -3.03, "structure_is_from": "the Materials Project"}], "energy_above_that_mixture_meV_per_atom": 28}, "notes_on_the_results": {"notes": ["Through its 6 Cl, Na1 shares edges with 7 Na and 3 Ba, and corners with 4 Na (Na–Cl–Na 139 to 180°) and 2 Ba. Through its 6 Cl, Na2 shares edges with 10 Na and 2 Ba, and corners with 4 Na (Na–Cl–Na 174 to 180°) and 1 Ba. Through its 8 Cl, Ba shares faces with 2 Ba, edges with 10 Na, and corners with 6 Na.", "The relaxed crystal is itself among the listed phases, one from Alexandria.", "No moments survive from a start with parallel spins.", "The band gap is indirect, from Γ to the zone-boundary point k = (0, 1, 0). The least direct gap lies at the zone-boundary point k = (0, 1, 0). Here k is in the reciprocal axes of the conventional cell."], "on_the_method": {"known_error": "On compounds with a large volume per atom in our tests, it missed measured formation enthalpies by 0.06 eV per atom and volumes by 1.7% on average. Its competing phases and elements may have used any of our builds. Put on one zero, their energies agreed within 0.13 meV per atom in nine of ten, but about one magnetic run in fifty ended in another state."}}, "run_times": {"relaxation_and_ground_state": ["The learned potential PET-MAD, first guess at the structure, which DFT may not use (22 atoms): 15 s on 4 vCPUs (AMD EPYC).", "r²SCAN+rVV10 single point, 2 runs (22 atoms): 9 s (24 k-points, spin-polarised) and 19 s (80 k-points) on 16 vCPUs.", "r²SCAN+rVV10 relaxation (22 atoms, 24 k-points, 5 steps): 9 s on 16 vCPUs (AMD EPYC).", "r²SCAN+rVV10 single point with band energies, 2 runs (22 atoms, 24 k-points): 5 s (bands at 8 k-points) and 30 s (bands at 38 k-points) on 16 vCPUs.", "Together these used 20 vCPU-minutes."]}}